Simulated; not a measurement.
{"formula": "Y3MgPd2", "space_group": "P4/mmm", "property": "electric field gradients and quadrupole couplings", "method": {"name": "r²SCAN", "program": "dft", "known_error": "In our tests on 74 crystals, 83 quadrupole couplings of various elements lay typically 10% from the measured ones, and within 25% four times in five, though small ones can be far off."}, "notes": ["The gradients are for atoms at rest. Vzz is the tensor's principal value of largest size. A coupling is the size of eQVzz/h, for the isotope's tabulated quadrupole moment Q (Stone, IAEA, INDC(NDS)-0833, 2021). A site's number counts its element's sites in the structure's order."], "caution": "Some of these results are doubtful; see the notes after them.", "values": {"sites": {"Y1": {"Vzz_1e21_V_per_m2": 1.94, "asymmetry": 0.0}, "Y2": {"Vzz_1e21_V_per_m2": 1.39, "asymmetry": 0.0}, "Mg": {"Vzz_1e21_V_per_m2": 0.06, "asymmetry": 0.0, "Vzz_axis": "along c", "isotope": "25Mg", "quadrupole_coupling_size_MHz": 0.304, "highest_NQR_line_MHz": 0.091}, "Pd": {"Vzz_1e21_V_per_m2": null}}}, "structure": {"cell": {"a": 3.552, "c": 11.21}, "sites": [["Y", "1a", 0, 0, 0], ["Y", "2g", 0, 0, 0.3032], ["Mg", "1d", 0.5, 0.5, 0.5], ["Pd", "2h", 0.5, 0.5, 0.1577]], "relaxed_in": "r²SCAN", "starting_structure": "a calculated one from the Alexandria database"}, "ground_state": {"method": "r²SCAN", "program": "dft", "energy_above_hull_meV_per_atom": 47, "magnetic_order": "none"}, "notes_on_the_results": {"notes": ["In 10²¹ V/m², Vzz comes out as −0.6 (asymmetry 0.00) at Pd. That isn't given as a value, since it changes much with the k-points.", "At Mg, a coarser mesh of k-points changes the gradient by 15%.", "At Y1 and Y2, a coarser mesh of k-points may change the gradient by up to a quarter, or by 0.04 × 10²¹ V/m² where it is small."]}, "run_times": {"this_property": ["r²SCAN single point with electric field gradients (6 atoms, 2,890 k-points): 11 s on 16 vCPUs (AMD EPYC).", "r²SCAN single point with electric field gradients (6 atoms, 1,296 k-points): 17 s on 4 vCPUs (AMD EPYC).", "Together these used 4.1 vCPU-minutes."]}}